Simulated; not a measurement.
{"formula": "Bi2ZnSnO6", "space_group": "P2_1/c", "property": "electric field gradients and quadrupole couplings", "method": {"name": "r²SCAN", "program": "dft", "known_error": "In our tests on 74 crystals, 83 quadrupole couplings of various elements lay typically 10% from the measured ones, and within 25% four times in five, though small ones can be far off."}, "notes": ["The gradients are for atoms at rest. Vzz is the tensor's principal value of largest size. A coupling is the size of eQVzz/h, for the isotope's tabulated quadrupole moment Q (Stone, IAEA, INDC(NDS)-0833, 2021, and for Bi arXiv:2503.19488). A site's number counts its element's sites in the structure's order. The gradients are calculated with harder PAW data than usual, which can change the gradients at elements other than Bi by about a tenth.", "Spin–orbit coupling is left out, which can move the gradients at and beside Bi and Sn. In our tests it moved some heavy elements' by next to nothing, and Bi's in Bi₂Se₃ by over half.", "The remaining notes are on the crystal's structure and ground state.", "With spin–orbit coupling a gap in r²SCAN is usually too narrow, so it needn't be nearer the real one than the gap without."], "structure": {"cell": {"a": 5.516, "b": 5.886, "c": 9.616, "beta": 124.58}, "sites": [["Bi", "4e", 0.2416, 0.0473, 0.751], ["Zn", "2a", 0, 0, 0], ["Sn", "2d", 0.5, 0, 0.5], ["O", "4e", 0.1352, 0.183, 0.4501], ["O", "4e", 0.2743, 0.6958, 0.4482], ["O", "4e", 0.3656, 0.036, 0.2506]], "relaxed_in": "r²SCAN", "starting_structure": "a calculated one from the Alexandria database"}, "values": {"sites": {"Bi": {"Vzz_1e21_V_per_m2": -12.0, "asymmetry": 0.77, "Vzz_axis": "at 36° to its shortest bond (to O)", "isotope": "209Bi", "quadrupole_coupling_size_MHz": 122, "highest_NQR_line_MHz": 19.3}, "Zn": {"Vzz_1e21_V_per_m2": -2.28, "asymmetry": 0.73, "isotope": "67Zn", "quadrupole_coupling_size_MHz": 6.72, "highest_NQR_line_MHz": 1.86}, "Sn": {"Vzz_1e21_V_per_m2": 2.26, "asymmetry": 0.68}, "O1": {"Vzz_1e21_V_per_m2": 4.49, "asymmetry": 0.7, "isotope": "17O", "quadrupole_coupling_size_MHz": 2.78, "highest_NQR_line_MHz": 0.773}, "O2": {"Vzz_1e21_V_per_m2": 4.97, "asymmetry": 0.56, "isotope": "17O", "quadrupole_coupling_size_MHz": 3.07, "highest_NQR_line_MHz": 0.875}, "O3": {"Vzz_1e21_V_per_m2": -5.36, "asymmetry": 0.4, "isotope": "17O", "quadrupole_coupling_size_MHz": 3.32, "highest_NQR_line_MHz": 0.967}}}, "ground_state": {"method": "r²SCAN", "program": "dft", "energy_above_hull_meV_per_atom": 72, "magnetic_order": "none"}, "notes_on_the_results": {"notes": ["By Löwdin's projections, Bi's p orbital along the axis of Vzz holds 0.54 electrons, and the two across it 0.53 each on average. These counts move charge from anions to cations, so they compare only between sites with like neighbours, and to about 0.03 electron. In our tests an imbalance of under 0.2 electron followed the gradient poorly.", "The remaining notes are on the crystal's structure and ground state.", "Without spin–orbit coupling, a wide gap in r²SCAN of an oxide of Bi is typically within about 10% of the measured edge of absorption."]}, "run_times": {"this_property": ["r²SCAN single point with electric field gradients (20 atoms, 150 k-points, 800 eV cutoff): 22 s on 16 vCPUs (AMD EPYC).", "r²SCAN single point (20 atoms, 150 k-points): 13 s on 16 vCPUs (AMD EPYC).", "Together these used 9.3 vCPU-minutes."]}}